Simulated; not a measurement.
{"formula": "CdAlSbS", "space_group": "R3m", "property": "lattice thermal conductivity", "of": {"temperature_K": 300}, "method": {"name": "the phonons' Boltzmann equation with three-phonon, four-phonon and isotope scattering, and wave-like tunnelling between branches, on forces from r²SCAN+rVV10", "program": "The DFT code, phono3py 4.13 and FourPhonon 1.3, with our own scripts for the force constants", "known_error": "In our test of r²SCAN near 300 K on 44 crystals that are bonded in three dimensions, it lay typically 13% above single crystals' measured values and 50% above polycrystals', and one in ten was off by a factor of 2."}, "notes": ["The crystal is taken as perfectly ordered, and any mixing of its elements on one kind of site, as in a solid solution, would usually lower the conductivity, and greatly if their masses differ widely.", "The conductivity is a mean over directions, for the perfect lattice as it is at 0 K, whether or not that survives to this temperature.", "The force constants were fitted to the forces in 150 randomly displaced supercells, with Born charges found by perturbation theory with r²SCAN.", "The strongest bonds set the cubic forces' share, which says little of a loosely held atom.", "The carriers' medians are weighted by the heat that each mode carries, and that of the free path needn't be the product of the other two. These medians follow whichever modes still carry the heat, so more scattering can raise them.", "Branches are counted from the lowest at each wavevector.", "The phonons' mesh has 3,249 wavevectors, and a listed mode's share of the heat is that of all its equivalent wavevectors together. The modes nearest Γ also stand for the longer waves that the mesh misses, so their shares, and those of the lowest frequencies, depend on the mesh. The four-phonon rates are sampled at random, so the lifetime and share of a mode that is scattered mostly that way can be far off.", "Tunnelling between branches is in the conductivity, and is left out of the shares of the heat and of the medians.", "The grains' walls are taken to scatter every phonon. The values by axis within one grain have the bulk crystal's tunnelling.", "Wavevectors q are in the reciprocal axes of the conventional cell.", "The values leave out spin–orbit coupling.", "The remaining notes are on the crystal's structure and ground state.", "Without spin–orbit coupling, a narrow gap in r²SCAN+rVV10 of a compound of Sb, Te, Hg or Tl can be too wide as well as too narrow.", "With spin–orbit coupling a gap in r²SCAN+rVV10 is usually too narrow, so it needn't be nearer the real one than the gap without."], "caution": "Some of these results are doubtful; see the notes after them.", "structure": {"cell": {"a": 4.267, "c": 20.548}, "sites": [["Cd", "3a", 0, 0, 0], ["Al", "3a", 0, 0, 0.4883], ["Sb", "3a", 0, 0, 0.8657], ["S", "3a", 0, 0, 0.3769]], "relaxed_in": "r²SCAN+rVV10", "starting_structure": "a calculated one, made by putting other elements into a structure from the Materials Project or the Crystallography Open Database and relaxing it with the learned potential PET-OMat"}, "values": {"conductivity_W_per_m_K": 9.9, "conductivity_by_axis_W_per_m_K": {"a": 10, "b": 10, "c": 8.8}, "isotopically_pure_conductivity_W_per_m_K": 10, "conductivity_in_100_nm_grains_W_per_m_K": 4.7, "conductivity_by_axis_within_one_100_nm_grain_W_per_m_K": {"a": 5.4, "b": 5.4, "c": 3.3}, "frequency_below_which_heat_is_carried_in_100_nm_grains_cm-1": {"50%": 55, "90%": 101}, "percent_of_heat_by_the_lowest_three_branches_in_100_nm_grains": 66, "lattice_thermal_diffusivity_mm2_per_s": 7.1, "isochoric_heat_capacity_MJ_per_m3_K": 1.4, "heat_carriers": {"median_free_path_nm": 100, "median_speed_km_per_s": 2.1, "median_lifetime_ps": 47, "percent_of_heat_capacity_that_carries_half_the_heat": 1.3}, "frequency_below_which_heat_is_carried_cm-1": {"50%": 38, "90%": 83}, "percent_of_heat_by_frequency_cm-1": {"0 to 20": 20, "20 to 40": 33, "40 to 60": 23, "60 to 80": 14, "80 to 100": 6, "100 to 120": 3, "over 120": 3}, "percent_of_heat_by_branch": {"1": 27, "2": 31, "3": 21, "4": 7, "5": 11, "6": 0, "7 to 12": 2}, "modes_that_carry_the_most_heat": [{"branch": 2, "at": "q = (1/19, 0, 0)", "equivalent_wavevectors": 6, "frequency_cm-1": 11, "speed_km_per_s": 2.4, "lifetime_ps": 710, "percent_of_heat": 5.0}, {"branch": 3, "at": "q = (1/19, 0, 0)", "equivalent_wavevectors": 6, "frequency_cm-1": 22, "speed_km_per_s": 4.6, "lifetime_ps": 150, "percent_of_heat": 3.8}, {"branch": 1, "at": "q = (1/19, 0, 0)", "equivalent_wavevectors": 6, "frequency_cm-1": 10, "speed_km_per_s": 2.3, "lifetime_ps": 530, "percent_of_heat": 3.3}, {"branch": 1, "at": "q = (1/19, 0, 1/3)", "equivalent_wavevectors": 6, "frequency_cm-1": 17, "speed_km_per_s": 2.4, "lifetime_ps": 430, "percent_of_heat": 2.8}, {"branch": 3, "at": "q = (0, 0, 1/3)", "equivalent_wavevectors": 2, "frequency_cm-1": 26, "speed_km_per_s": 4.8, "lifetime_ps": 180, "percent_of_heat": 2.2}, {"branch": 1, "at": "q = (1/19, 1/19, 1/3)", "equivalent_wavevectors": 12, "frequency_cm-1": 22, "speed_km_per_s": 2.6, "lifetime_ps": 140, "percent_of_heat": 1.7}, {"branch": 1, "at": "q = (0, 1/19, 1/3)", "equivalent_wavevectors": 6, "frequency_cm-1": 13, "speed_km_per_s": 1.7, "lifetime_ps": 470, "percent_of_heat": 1.7}, {"branch": 2, "at": "q = (1/19, 1/19, 1/3)", "equivalent_wavevectors": 12, "frequency_cm-1": 23, "speed_km_per_s": 2.6, "lifetime_ps": 130, "percent_of_heat": 1.7}], "heat_capacity_weighted_anharmonic_linewidth_percent_of_frequency": 1.1, "cubic_forces_at_classical_thermal_displacements_percent_of_harmonic": 19, "four_phonon_percent_of_heat_carrying_phonons_scattering": 18, "tunnelling_percent_of_conductivity": 1}, "ground_state": {"method": "r²SCAN+rVV10", "program": "dft", "energy_above_hull_meV_per_atom": 36, "magnetic_order": "none"}, "notes_on_the_results": {"notes": ["The conductivity would be 24% higher without four-phonon scattering, and 1% lower in the relaxation-time approximation.", "Our own correction for the longest sound waves, which phono3py's mesh samples poorly, gives 11% of the conductivity.", "By the fitted force constants, the lowest optical mode at Γ is 48 cm⁻¹, moving the atoms mostly perpendicular to c, with 46% of its kinetic energy on Cd and 41% on Sb; and the lowest mode of the waves that double the cell, at q = (0, 0, 3/2), is 32 cm⁻¹, moving the atoms mostly perpendicular to c, with 45% of its kinetic energy on Cd and 37% on Sb. Under 40 cm⁻¹ the fit can be off by tens of cm⁻¹, and can hide a weak instability.", "A separate calculation of its harmonic spectrum, by frozen waves, found no imaginary mode at its own wavevectors."]}, "run_times": {"this_property": ["Drawing of randomly displaced supercells: 1 s on 4 vCPUs (AMD EPYC).", "r²SCAN+rVV10 single point, 80 runs: from 7 s (24 atoms, 12 k-points) to 23 s (32 atoms, 24 k-points) on 16 vCPUs (AMD EPYC), summing to 14 min.", "r²SCAN+rVV10 single point, 74 runs: from 10 s (16 atoms, 2×2×2 k-mesh) to 22 s (28 atoms, 2×2×2 k-mesh) on 4 vCPUs (AMD EPYC), summing to 21 min.", "r²SCAN DFPT permittivity and Born charges with their ground state (4 atoms, 392 k-points, further k-points of its own for the field's response): 1.9 min on 4 vCPUs (Intel Xeon 6975P-C).", "phono3py and FourPhonon, phonon Boltzmann transport with three-phonon scattering and randomly sampled four-phonon processes, after a fit of force constants to given forces (4 atoms, 3,249 three-phonon q-points): 1.9 min on 16 vCPUs (AMD EPYC).", "Together these used 5.8 vCPU-hours."]}}